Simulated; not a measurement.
{"formula": "CuMgO2", "space_group": "P2_1/m", "property": "electronic permittivity and Born charges", "method": {"name": "HSE06 perturbation theory, with the ions held, on the structure from r²SCAN, in its magnetic order", "program": "dft", "known_error": "In our tests of HSE06 on 15 magnetic insulators, beside four in which it gave no value or didn't finish, the electronic permittivity was typically 6% from the measured one, and no crystal's mean error was much over 10%, except in two compounds of Eu, whose values were 20 and 51% too high."}, "notes": ["The indices and the reflectance, at normal incidence, hold well below the gap and above the vibrations, and the polarisability is by Clausius and Mossotti's relation. A single permittivity is a mean over directions, and the single index and the reflectance follow from the mean electronic permittivity. The principal indices are listed lowest first, and the birefringence is their spread.", "Tensors have x along a and y in the plane of a and b, and a Born tensor is that of the atom at its site's listed position, with a row for each direction of the field. An element's sites are numbered in the structure's order.", "The structure's stability wasn't tested in HSE06.", "The remaining notes are on the crystal's structure and ground state.", "r²SCAN can choose the wrong magnetic order, or give one to a crystal that really has none."], "caution": "Some of these results are doubtful; see the notes after them.", "structure": {"cell": {"a": 7.461, "b": 2.854, "c": 7.501, "beta": 97.56}, "sites": [["Cu", "2e", 0.0963, 0.25, 0.2126], ["Cu", "2e", 0.3102, 0.25, 0.942], ["Mg", "2e", 0.5437, 0.25, 0.6743], ["Mg", "2e", 0.8152, 0.25, 0.433], ["O", "2e", 0.022, 0.25, 0.6692], ["O", "2e", 0.3315, 0.25, 0.4583], ["O", "2e", 0.6106, 0.25, 0.2064], ["O", "2e", 0.763, 0.25, 0.8968]], "relaxed_in": "r²SCAN", "starting_structure": "a calculated one from the Alexandria database"}, "values": {"electronic_permittivity": 4.03, "refractive_index": 2.01, "principal_refractive_indices": [1.829, 2.046, 2.138], "birefringence": 0.308, "reflectance_below_the_gap": 0.112, "electronic_polarisability_Å3_per_formula_unit": 4.75, "electronic_permittivity_tensor": [[3.67, 0, -0.41], [0, 4.57, 0], [-0.41, 0, 3.86]], "born_charges_e": [{"site": "Cu1", "mean": 1.9, "tensor": [[1.67, 0, -0.29], [0, 2.47, 0], [-0.29, 0, 1.56]]}, {"site": "Cu2", "mean": 1.89, "tensor": [[1.49, 0, -0.2], [0, 2.52, 0], [-0.3, 0, 1.65]]}, {"site": "Mg1", "mean": 2.18, "tensor": [[2.31, 0, -0.1], [0, 2.01, 0], [-0.18, 0, 2.23]]}, {"site": "Mg2", "mean": 2.19, "tensor": [[2.09, 0, -0.29], [0, 2.01, 0], [-0.04, 0, 2.47]]}, {"site": "O1", "mean": -2.03, "tensor": [[-1.94, 0, 0.34], [0, -2.21, 0], [0.19, 0, -1.95]]}, {"site": "O2", "mean": -2.14, "tensor": [[-2.08, 0, 0.1], [0, -1.96, 0], [-0.11, 0, -2.37]]}, {"site": "O3", "mean": -2.02, "tensor": [[-1.92, 0, 0.16], [0, -2.2, 0], [0.32, 0, -1.93]]}, {"site": "O4", "mean": -1.97, "tensor": [[-1.62, 0, 0.28], [0, -2.64, 0], [0.42, 0, -1.66]]}]}, "ground_state": {"method": "r²SCAN", "program": "dft", "energy_above_hull_meV_per_atom": 67, "magnetic_order": "antiferromagnetic"}, "notes_on_the_results": {"notes": ["Where the gap without exact exchange is narrow or closed, as it is here, HSE06's electronic permittivity can be far off.", "The remaining notes are on the crystal's structure and ground state.", "Another structure of this formula, one from the Materials Project in space group Cmme, lies 29 meV per atom below the crystal.", "Without a U, the gap in r²SCAN of a compound with moments on an open d shell can be several times too narrow."]}, "run_times": {"this_property": ["HSE06 single point (32 atoms, 28 k-points, spin-polarised): 1.8 min on 16 vCPUs (Intel Xeon).", "HSE06 DFPT permittivity and Born charges with their ground state (32 atoms, 28 k-points, further k-points of its own for the field's response, spin-polarised): 18 min on 32 vCPUs (Intel Xeon).", "Together these used 9.8 vCPU-hours."]}}